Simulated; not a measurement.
{"material": "amorphous Nd₀.₆Sc₀.₄O₁.₅ on 4H-SiC", "family": "amorphous insulators on GaN and silicon carbide", "design": {"channel": "4H-SiC", "host": "Nd", "guest": "Sc", "share": 0.4, "nitrogen": 0}, "what": "band alignment of amorphous Nd₀.₆Sc₀.₄O₁.₅ on 4H-SiC(0001)", "method": "The line-up is the mean of 10 stacks in r²SCAN, and the insulator's edges are the median of 6 vibrating cells in dielectric-dependent PBE0. All were quenched with the learned potential PET-MAD. The channel's edges are HSE06's, with spin–orbit coupling. The code is our DFT code, but for the channel's lattice and spin–orbit shift and the permittivity, which are VASP's. The interfaces are abrupt, with no interlayer. A stack has a gap if r²SCAN gives it over 0.3 eV at its one k-point. The others are averaged in, and the barriers are unsound if they are the majority. The optical permittivity is from r²SCAN in VASP.", "check_against_measurements": {"summary": "Barriers for holes were compared with 18 photoemission values from three groups, mostly of simple oxides on GaN. A change of insulator within one group's values was 0.63 eV off, against 1.03 eV for predicting no change, but among the metal oxides alone it was hardly better than predicting no change. Barriers for electrons failed the same check (1.6 eV off, no better than no change), and oxynitrides, the interface's own dipole and the other properties are unchecked.", "properties": {"barrier for holes": {"bar": "missed, with an error in a change of 0.63 eV, where 0.5 was allowed and predicting no change gives 1.03", "least_change_taken_as_resolved": "0.65 eV"}}, "failed": {"barrier for electrons": "an error in a change of 1.63 eV, against a bar of 0.50 and 1.60 for predicting no change"}}, "known_limit": "Against 12 measured cases on GaN and SiC, ten of this method's conduction edges were within about 0.8 eV, as often high as low. MgO's was about 3 eV too low, and that of an oxide of Al and Ti 1.5 eV too high. So a change in the barrier for electrons between insulators was no better than predicting none. Where our DFT code holds a lanthanide's 4f shell in the core, it uses pslibrary's PAW files with an added f projector. That projector was set by agreement with VASP, so a repeat in VASP isn't wholly independent.", "caveats": ["The learned potential treated Nd as La. DFT has Nd with its 4f shell in the core, so the edges leave out any 4f levels.", "By our own rule, a cell is partly crystallised if its cations' strongest Bragg peak is over half a perfect crystal's. Glassy ones have 0.15 to 0.4 of it, and some lie between.", "The hybrid's gaps of these glasses can miss those of real films by about 2 eV either way. Silica's is 9.9 eV against a measured 8.9 (Afanas'ev and Stesmans, 2000), and MgO's barriers on GaN are 2.3 eV for holes and 0.1 for electrons, against a measured 1.2 and 2.8 (Supardan and colleagues, 2019)."], "percent_of_stacks_with_a_gap": 100.0, "channel_gap_ev": 3.137, "values": {"electron_barrier_ev": 0.08, "hole_barrier_ev": 2.093, "insulator_gap_ev": 5.31, "density_g_cm3": 5.557, "optical_permittivity": 4.064}, "standard_errors_of_sampling": {"electron_barrier_ev": 0.16, "hole_barrier_ev": 0.145, "insulator_gap_ev": 0.082, "density_g_cm3": 0.103, "optical_permittivity": 0.072}, "partly_crystallised_but_counted_with_the_rest": {"stacks": "0 of 10", "cells_of_the_glass": "0 of 6"}, "definitions": "The barrier for holes is the channel's valence edge less the insulator's, and that for electrons is the insulator's conduction edge less the channel's. By our own rule, the glass's valence edge passes over one filled level for every 20 anions, which in oxides usually puts it 0.2 to 0.7 eV under the highest, and with nitrogen can put it further. Its conduction edge passes over up to as many empty levels that are spread over fewer than ten atoms.", "run_times": ["r²SCAN and HSE06 on the channel's crystal in our DFT code (8 atoms): 8 s on 16 vCPUs (Intel Xeon).", "melt, quench and vibrations of the glass with PET-MAD, 6 runs (100 atoms): 854 to 1,808 s each on 4 vCPUs (AMD EPYC, Intel Xeon).", "r²SCAN relaxation of the glass in our DFT code, 6 runs (100 atoms): 264 to 701 s each on 16 vCPUs (AMD EPYC, Intel Xeon).", "levels of the glass in our DFT code, once with HSE06 and twice with dielectric-dependent PBE0, 6 runs (100 atoms): 231 to 474 s each on 16 vCPUs (AMD EPYC, Intel Xeon).", "melt and quench of the insulator on the channel with PET-MAD, 10 runs (275 atoms): 754 to 4,986 s each on 16 vCPUs (AMD EPYC, Intel Xeon).", "r²SCAN relaxation of the stack in our DFT code, 10 runs (371 atoms): 276 to 831 s each on 16 vCPUs (AMD EPYC, Intel Xeon)."]}